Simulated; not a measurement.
{"title": "Selective deposition: a molecule's loss from a full layer of BuPO₃H₂ [butylphosphonic acid] on amorphous MoO₃ with 4.1 OH per nm² (a model of molybdenum's native oxide), by H₂O [water]", "notation": "A star marks what is bound to the surface. Where an atom or a bond is called the face's, it may be the layer's.", "scope": "Only a few sorts of loss were searched, and “the by-product” is whatever leaves the layer. No other isomer of what leaves was searched.", "series": [{"series": "Selective deposition: a molecule's loss from a layer of BuPO₃H₂ [butylphosphonic acid] on each surface, by H₂O [water]", "what_changes": "the surface"}, {"series": "Selective deposition: a molecule's loss from a layer of each inhibitor on amorphous MoO₃ with 4.1 OH per nm² (a model of molybdenum's native oxide), by H₂O [water]", "what_changes": "the inhibitor"}, {"series": "Selective deposition: a molecule's loss from a layer of BuPO₃H₂ [butylphosphonic acid] on amorphous MoO₃ with 4.1 OH per nm² (a model of molybdenum's native oxide), by each co-reactant", "what_changes": "the co-reactant"}], "method": {"slab": "The slab is a free film of fixed area, which a learned potential quenched from the melt, gave three split water molecules on top, and annealed. r²SCAN+rVV10 then relaxed it, and found no lower form in three anneals of 2 ps from 600 K. Its lower part is held, and its back is bare. It carries a layer of PC₄H₁₀O₃ from BuPO₃H₂, held by O–Mo bonds, in place of some of the face's OH (BuPO₃H₂ + OH* → PC₄H₁₀O₃* + H₂O), with 5 in the cell, or 3.4 per nm². Learned potentials proposed that packing, and it's full by our own criterion. For each sort of loss up to three molecules were tried, from the half that the potential finds better held (or the nearest pairs, for a disulfide), and the easiest is given. A weaker one may go sooner, and the last ones later. For this record DFT relaxed all but the 43 held atoms of the slab's 185 (Mo₂₄P₅C₂₀H₅₁O₈₅), in a periodic cell of 13.00 by 13.00 Å at 120° (1.46 nm²) that is 32.5 Å high.", "dft": "Plane-wave PAW DFT, with a cutoff of 540 eV (around which the plane waves fade out), the Γ point alone, Gaussian smearing of 0.01 eV and a dipole correction. Each gas is one molecule in a box, at the same cutoff. Structures were converged on r²SCAN+rVV10's own forces, to 0.03 eV/Å unless a doubt says otherwise, by our optimiser, in which a learned potential only chooses the next point. Each energy is then a single point with a search for lower electronic states, magnetic ones included. The values in HSE06-D3(BJ), optB88-vdW, rev-vdW-DF2 and ωB97M-V are such single points on r²SCAN+rVV10's structures, and not those methods' own minima or saddles.", "search_for_poses": "The bound state is the lowest unreacted one that the searches for reactions met, so only places near the reacting sites were tried.", "search_for_reactions": "The sorts of reaction were chosen by rule, from the molecule's groups and the face's sites. Each was searched with the potential PET-MAD (PET-MAD-S 1.6, learned from r²SCAN without spin), with D3(BJ) added, from many docked starts at a few sites of each kind, by climbing from half-made bonds and by driving them. DFT followed the likeliest paths of the likeliest sorts, going by their tops and by how firmly their products are held. A product is its own path's, where one was joined, and a lower one may lie at another site. No barrier was searched for between the gas, the bound state and a path's own start. A lower path, or another reaction altogether, may exist.", "warnings": "The optimiser's points go through the program's interface for dynamics, which can warn of a trajectory's energy whenever the search jumps to an unrelated structure. A real change of electronic state at a given structure shows against its single point, and is then listed as a doubt.", "states": "All of these are r²SCAN+rVV10's, unless a key names another method. An atom's number is its place in the cell, and a bonded neighbour is any atom within about 1.3 times the sum of the covalent radii, which at a saddle can be a mere contact. An imaginary wavenumber is from DFT's curvature along a direction that the optimiser's model gave, so its size is a lower limit. A slab's gap and edges are those of the whole thin slab at its k-points, surface states and underside included, so they aren't the material's own. Where a molecule has no bound empty level, its LUMO is a state of its box. The dipole is the whole cell's, and is positive where its positive end is on top. Positions are those of the molecule and the atoms that hold it, with the vacuum along +z."}, "known_errors": ["This method's transition states missed our check against measurements: r²SCAN+rVV10 put 18 of 19, mostly of small molecules on silicon and metals, lower against the gas than experiments do, and was off by 0.38 eV on average (76% of their mean size, or 3.7 decades in a rate at 250 °C), and rev-vdW-DF2 by 0.30 eV (59%). A second check judged r²SCAN+rVV10's mean errors by pass marks that we fixed beforehand. Its measurements are mostly of small molecules, and its desorptions mostly of weakly bound ones, near 200 K. The 55 free-energy barriers to desorption from metals were 22% off, mostly too high, which passes, but is no better than guessing one value for all (rev-vdW-DF2 was 30% off, mostly too low, and misses). Without Au and Ag r²SCAN+rVV10's error is 32%, which would miss. The 31 on bare oxides and graphite were 18% off, which passes (rev-vdW-DF2 was 29% off, and misses). The 20 prefactors of desorption were 1.5 decades off, mostly too high, which only just passes, but is no better than guessing one value for all. The 16 free-energy barriers to a first reaction on metals were 26% off, mostly too low, which misses (rev-vdW-DF2 was 26% off, mostly too low, and misses). The 14 free-energy barriers to a layer's decomposition on metals were 51% off, mostly too high, which misses, and is no better than guessing one value for all (rev-vdW-DF2 was 50% off, and misses). The worst was four times too high, in a perfect layer that left its fragments no free site, and 3 more layers gave no value. The 10 chances that a precursor reacts at a collision were 4.2 decades off, too high in 8, which misses, and is no better than guessing one value for all (rev-vdW-DF2 was 4.0 decades off, too high in 8, and misses). About half of those references are our estimates from the dose that saturates a face, whereas the calculation is for its best site. The 12 chances that H₂ or CH₄ reacts at a collision with a metal were 1.6 decades off, too high in 12, which passes (rev-vdW-DF2 was 1.0 decades off, too high in 10, and passes). The 43 full layers' densities were 27% off, which misses. On metals the outcome was right for 42 of 43 molecules that react on heating, and 18 of 27 that leave whole, which misses. Another 5 of its slowest cases hadn't ended. No rate was checked for a precursor of Mo, Ru or Hf, on a native oxide, or for any precursor on a layer.", "Outside the rates, energies are electronic ones, extrapolated to no smearing, with no zero-point, thermal or entropy terms and no spin–orbit coupling. They hold for this slab and coverage, and the slab's size wasn't varied for this case.", "The layer is one small, perfect patch, and its neighbours' rearranging adds noise to every energy. A molecule beside a gap, a step or an earlier loss may go much sooner. One that has made further bonds to the face or to its neighbours, which this layer leaves out, may go much later.", "These are calculated steps on ideal slabs, and no forecast of whether or where a film grows, even where the methods agree. A rule that we built on such steps called 22 of 50 published cases of selective deposition rightly (44%), where always saying “no selectivity” gets 25."], "doubts": ["This is one patch of 1.5 nm² of one glass, whose sites differ from each other and from other patches'. It has a hollow about 5 Å deep. All of its Mo is Mo(VI), where a real native oxide has lower oxides and the metal beneath it, which can take or give electrons.", "Some of these results are doubtful; see the notes after them."], "binding": {"value": {"quantity": "adsorption energy, which is negative where it binds. With its sign turned it's the barrier to desorption, if none lies in the way of adsorption", "eV": {"r²SCAN+rVV10": -0.46, "HSE06-D3(BJ)": -0.42, "optB88-vdW": -0.48, "rev-vdW-DF2": -0.42, "ωB97M-V": -0.46}, "agreement": "The slab's 5 methods with dispersion agree on the sign, and span 0.06 eV, or 13% of r²SCAN+rVV10's value."}, "held_by": "2 hydrogen bonds between its H and the face's O", "shortest_distances_Å": {"its H to the face's O": 1.91}, "states": {"the surface alone": {"bonded_neighbours_Å": {"O13": "Mo16 1.72", "O42": "Mo75 1.68"}, "bader_charges_e": {"O13": -0.88, "O42": -0.74}, "gap_eV": {"r²SCAN+rVV10": 2.17, "HSE06-D3(BJ)": 3.09}, "band_edges_from_the_vacuum_eV": {"r²SCAN+rVV10": {"highest_filled": -7.26, "lowest_empty": -5.09}, "HSE06-D3(BJ)": {"highest_filled": -7.97, "lowest_empty": -4.88}}, "dipole_e_Å": 1.11}, "the free molecule": {"bonded_neighbours_Å": {"O186": "H187 0.96, H188 0.96", "H187": "O186 0.96", "H188": "O186 0.96"}, "bader_charges_e": {"O186": -1.13, "H187": 0.57, "H188": 0.57}, "homo_lumo_gap_eV": {"r²SCAN+rVV10": 7.22, "HSE06-D3(BJ)": 7.97}}, "the bound molecule": {"bonded_neighbours_Å": {"O13": "Mo16 1.69", "O42": "Mo75 1.69", "O186": "H188 0.96, H187 0.97", "H187": "O186 0.97", "H188": "O186 0.96"}, "bader_charges_e": {"O13": -0.82, "O42": -0.79, "O186": -1.18, "H187": 0.61, "H188": 0.58, "sum over the atoms from the gas": 0.01}, "gap_eV": {"r²SCAN+rVV10": 1.57, "HSE06-D3(BJ)": 2.72}, "dipole_e_Å": 0.96}}, "vibrations": {"method": "r²SCAN+rVV10, harmonic, with imaginary wavenumbers written as negative", "moving_atoms": "H2O3", "zero_point_energy_less_the_reactants_eV": 0.08, "wavenumbers_per_cm": [3776, 3673, 1635, 910, 894, 511, 403, 315, 296, 283, 270, 235, 164, 130, 103]}, "positions_Å": "O13 11.45 7.28 17.15; Mo16 10.28 7.64 15.98; O42 13.47 3.75 15.06; Mo75 12.53 2.53 14.38; O186 13.40 5.06 17.61; H187 13.51 4.57 16.78; H188 12.71 5.71 17.41"}, "notes_on_the_binding": ["HSE06-D3(BJ)'s values are less sure, since the program warned of the surface alone and the bound molecule (dispersion reference change)."], "reactions": [{"sort": "the group's replacement by the co-reactant", "equation": "C₄H₁₀O₃P* + H₂O → BuPO₃H₂ + OH*", "outcome": "DFT joined no sound path from the reactants to the product. Nor did it find a saddle near the proposed top.", "doubts": ["Some of these results are doubtful; see the notes after them."], "values": [{"quantity": "barrier, from the bound molecule to the constrained top", "eV": {"r²SCAN+rVV10": 1.33, "HSE06-D3(BJ)": 1.12, "optB88-vdW": 1.28, "rev-vdW-DF2": 1.26, "ωB97M-V": 1.4}, "agreement": "The slab's 5 methods with dispersion span 0.28 eV, or 21% of r²SCAN+rVV10's value."}, {"quantity": "energy of the constrained top, from the reactants apart", "eV": {"r²SCAN+rVV10": 0.87, "HSE06-D3(BJ)": 0.7, "optB88-vdW": 0.81, "rev-vdW-DF2": 0.84, "ωB97M-V": 0.95}, "agreement": "The slab's 5 methods with dispersion agree on the sign, and span 0.25 eV, or 29% of r²SCAN+rVV10's value."}, {"quantity": "reaction energy with the by-product in the gas, from the reactants apart", "eV": {"r²SCAN+rVV10": 1.08, "HSE06-D3(BJ)": 1.27, "optB88-vdW": 1.27, "rev-vdW-DF2": 0.98, "ωB97M-V": 1.14}, "agreement": "The slab's 5 methods with dispersion agree on the sign, and span 0.29 eV, or 27% of r²SCAN+rVV10's value."}], "notes": ["HSE06-D3(BJ)'s values are less sure, since the program warned of the surface before the step, the adsorbed complex, the surface after the step and the constrained top (dispersion reference change)."], "states": [{"state": "the constrained top", "lengths_Å": {"H187–O138": 0.97, "O186–Mo12": 1.97, "O186–H187": 3.57, "O137–Mo12": 2.14}, "bonded_neighbours_Å": {"Mo12": "O3 1.67, O22 1.77, O94 1.90, O186 1.97, O137 2.14, O34 2.37", "O137": "P136 1.49, Mo12 2.14", "O138": "H187 0.97, P136 1.61", "O186": "H188 0.96, Mo12 1.97", "H187": "O138 0.97"}, "bader_charges_e": {"Mo12": 2.81, "O137": -1.5, "O138": -1.4, "O186": -1.14, "H187": 0.63}, "gap_eV": {"r²SCAN+rVV10": 2.42, "HSE06-D3(BJ)": 3.39}, "dipole_e_Å": 1.69}, {"state": "the surface after the step", "is": "a minimum", "lengths_Å": {"O186–Mo12": 1.92}, "bonded_neighbours_Å": {"Mo12": "O3 1.69, O22 1.73, O186 1.92, O94 1.95, O34 2.17", "O186": "H188 0.98, Mo12 1.92"}, "bader_charges_e": {"Mo12": 2.8, "O186": -1.14}, "gap_eV": {"r²SCAN+rVV10": 2.27, "HSE06-D3(BJ)": 3.29}, "band_edges_from_the_vacuum_eV": {"r²SCAN+rVV10": {"highest_filled": -7.13, "lowest_empty": -4.86}, "HSE06-D3(BJ)": {"highest_filled": -7.92, "lowest_empty": -4.63}}, "dipole_e_Å": 1.32}], "positions_Å": {"the constrained top": "O3 11.57 4.70 17.80; Mo12 10.15 4.37 16.97; O22 10.58 3.14 15.77; O34 7.94 4.28 16.12; O94 10.09 5.95 15.90; C132 4.72 4.55 21.08; C133 5.15 3.88 19.78; C134 6.56 3.32 19.92; C135 7.01 2.53 18.69; P136 8.66 1.86 18.80; O137 9.75 2.61 18.13; O138 8.94 1.72 20.39; O139 8.69 0.35 18.41; H140 4.80 3.86 21.92; H141 5.34 5.42 21.29; H142 3.68 4.89 21.04; H143 5.11 4.59 18.95; H144 4.46 3.06 19.53; H145 7.26 4.14 20.11; H146 6.59 2.66 20.79; H147 6.35 1.69 18.52; H148 6.97 3.14 17.78; H149 9.23 0.09 17.63; O186 8.89 5.05 18.32; H187 8.85 2.55 20.88; H188 7.99 5.18 18.00", "the surface after the step": "O3 9.44 3.86 17.87; Mo12 9.45 3.88 16.19; O22 11.01 3.21 15.83; O34 7.43 4.67 16.19; O94 9.82 5.75 15.76; O186 8.51 2.30 15.66; H188 9.04 1.49 15.58"}, "notes_on_the_results": {"doubts": ["Its top is no saddle, but a structure on the way that stands in for one, so it's rough."]}}], "rates": {"about": "Rates are by transition-state theory, from each named method's energies on r²SCAN+rVV10's structures, with a value for each temperature. The spread is the range of the methods' logarithms. rev-vdW-DF2 and optB88-vdW are close kin, so their agreement shows little. Gases are ideal, with their translation, rigid rotation, symmetry number and spin. Calculated vibrations are r²SCAN+rVV10's harmonic ones, of the whole molecule and of the surface's light atoms that it engages. A small imaginary one counts as real, and any under 50 cm⁻¹ is raised to that. Estimated vibrations come from a rule of ours, which turns a gas's rigid motions into soft vibrations and is fitted to calculated ones, so their prefactors are only typical ones. On 919 calculated states, most of them outside that fit, it misses the free energy's thermal part by 12% on average (about 13-fold in a rate at 280 °C), and by far more with bulky ligands, so it's shifted to match a like calculated state where there is one. Every site is taken to cover 0.2 nm², to match the calculated one, to ignore its neighbours and to trap each molecule that strikes it while it's empty. Desorption follows from that by detailed balance. “At once” marks a constant over kT/h, about 10¹³ s⁻¹, where this theory fails and no spread is given. A reaction's rate is how fast an unreacted site is converted for good, if that were its only reaction. A layer's group that leaves as a molecule counts as lost only once it's in the gas. The rate includes the wait for a molecule, so it can't exceed the collisions, and methods that all reach that limit may still differ on the barrier. Tunnelling, other conformers and a weakly bound molecule's free gliding are left out, so the spread isn't the whole error. These are single steps on an ideal face, and not rates of growth. An estimate of a top's vibrations is raised by 0.18 eV at 500 K, which is the median excess of the calculated ones in like losses.", "celsius": [150, 250, 350, 450], "gas_pressure_Pa": 10, "log10_collisions_with_a_site_per_second": [4.8, 4.7, 4.7, 4.7], "the_whole_molecule": {"vibrations": "calculated", "entropy_of_adsorption_J_per_mol_K_at_250_C_and_1_bar": -132, "desorption": {"log10_prefactor_per_second_at_250_C": 15.4, "arrhenius_activation_energy_eV_at_250_C": {"r²SCAN+rVV10": 0.35, "rev-vdW-DF2": 0.31, "optB88-vdW": 0.37, "HSE06-D3(BJ)": 0.31, "ωB97M-V": 0.34}, "log10_rate_constant_per_second": {"r²SCAN+rVV10": [11.3, 12.1, 12.6, 13.0], "rev-vdW-DF2": [11.7, 12.4, 12.9, "at once"], "optB88-vdW": [11.1, 11.9, 12.5, 12.8], "HSE06-D3(BJ)": [11.7, 12.5, 12.9, "at once"], "ωB97M-V": [11.3, 12.1, 12.6, 13.0], "spread": [0.6, 0.6, 0.4, null]}}, "log10_share_of_sites_taken_if_it_did_not_react": {"r²SCAN+rVV10": [-6.5, -7.3, -7.9, -8.3], "rev-vdW-DF2": [-6.9, -7.7, -8.2, -8.5], "optB88-vdW": [-6.3, -7.2, -7.8, -8.2], "HSE06-D3(BJ)": [-7.0, -7.7, -8.2, -8.6], "ωB97M-V": [-6.5, -7.4, -7.9, -8.3], "spread": [0.7, 0.5, 0.4, 0.4]}}, "reactions": [{"equation": "C₄H₁₀O₃P* + H₂O → BuPO₃H₂ + OH*", "note": "A constrained structure stands in for its transition state, so its rate is rough.", "vibrations": "calculated and estimated", "over_its_transition_state_from_the_bound_molecule": {"log10_prefactor_per_second_at_250_C": 12.4, "arrhenius_activation_energy_eV_at_250_C": {"r²SCAN+rVV10": 1.38, "rev-vdW-DF2": 1.31, "optB88-vdW": 1.33, "HSE06-D3(BJ)": 1.17, "ωB97M-V": 1.46}, "log10_rate_constant_per_second": {"r²SCAN+rVV10": [-4.0, -0.9, 1.2, 2.8], "rev-vdW-DF2": [-3.2, -0.3, 1.8, 3.3], "optB88-vdW": [-3.5, -0.5, 1.6, 3.1], "HSE06-D3(BJ)": [-1.6, 1.1, 2.9, 4.2], "ωB97M-V": [-4.9, -1.6, 0.6, 2.3], "spread": [3.3, 2.7, 2.3, 1.9]}}, "log10_chance_that_a_colliding_molecule_reacts_before_it_leaves": {"r²SCAN+rVV10": [-15.3, -13.0, -11.4, -10.2], "rev-vdW-DF2": [-14.9, -12.7, -11.1, -10.0], "optB88-vdW": [-14.6, -12.4, -10.9, -9.7], "HSE06-D3(BJ)": [-13.3, -11.4, -10.0, -9.0], "ωB97M-V": [-16.2, -13.8, -12.0, -10.7], "spread": [2.9, 2.4, 2.0, 1.7]}, "log10_rate_per_site_per_second": {"r²SCAN+rVV10": [-10.5, -8.3, -6.7, -5.5], "rev-vdW-DF2": [-10.1, -8.0, -6.4, -5.3], "optB88-vdW": [-9.8, -7.6, -6.2, -5.1], "HSE06-D3(BJ)": [-8.5, -6.6, -5.3, -4.3], "ωB97M-V": [-11.5, -9.0, -7.3, -6.1], "spread": [3.0, 2.4, 2.0, 1.8]}}]}, "notes_on_the_results": {"doubts": ["The layer is crowded, in that its weakest molecule gains 0.4 eV less than a lone one in r²SCAN+rVV10. Any one molecule's loss can relieve that, so a fast loss may only thin the layer.", "D3's coefficients for Mo switch near these structures, by a step of about 0.18 eV for each such atom, so HSE06-D3(BJ)'s values are less sure."]}, "run_times": ["r²SCAN+rVV10 relaxation, with the learned potential PET-MAD choosing the steps, 5 runs (169 to 188 atoms): 302 to 1,301 s each on 16 vCPUs (AMD EPYC, Intel Xeon).", "r²SCAN+rVV10 single point, with a search for lower electronic states, 6 runs (169 to 188 atoms): 241 to 843 s each on 16 vCPUs (AMD EPYC, Intel Xeon).", "r²SCAN+rVV10 relaxation of a molecule in the DFT code, with the learned potential PET-MAD choosing the steps, 2 runs (3 to 19 atoms): 14 to 31 s each on 8 vCPUs (AMD EPYC).", "r²SCAN+rVV10 single point of a molecule in the DFT code, with a search for lower electronic states, 2 runs (3 to 19 atoms): 15 to 34 s each on 8 vCPUs (AMD EPYC).", "search for the step's paths with the learned potential PET-MAD and D3(BJ) (188 atoms): 15,010 s on 32 vCPUs (Intel Xeon).", "r²SCAN+rVV10 search for saddles and their ends in the DFT code, with the learned potential PET-MAD choosing the steps (188 atoms): 11,938 s on 16 vCPUs (Intel Xeon).", "search for the lowest product with the learned potential PET-MAD and D3(BJ) (188 atoms): 961 s on 32 vCPUs (AMD EPYC).", "r²SCAN+rVV10 search near a path's top in the DFT code, with the learned potential PET-MAD choosing the steps (188 atoms): 213 s on 16 vCPUs (AMD EPYC).", "rev-vdW-DF2 single point, with a search for lower electronic states, 4 runs (169 to 188 atoms): 87 to 337 s each on 16 vCPUs (AMD EPYC, Intel Xeon).", "optB88-vdW single point, with a search for lower electronic states, 4 runs (169 to 188 atoms): 77 to 291 s each on 16 vCPUs (AMD EPYC, Intel Xeon).", "HSE06-D3(BJ) single point, with a search for lower electronic states, 4 runs (169 to 188 atoms): 576 to 2,200 s each on 16 vCPUs (AMD EPYC, Intel Xeon).", "a run of the DFT code that needed more memory, 2 runs (169 to 188 atoms): 599 to 1,876 s each on 16 vCPUs (AMD EPYC, Intel Xeon).", "ωB97M-V single point, with a search for lower electronic states, 2 runs (169 to 188 atoms): 1,907 to 2,251 s each on 32 vCPUs (AMD EPYC).", "anneals by molecular dynamics, and relaxations with a learned potential, and not DFT (169 atoms): 53 s on one shared H100.", "rev-vdW-DF2 single point of a molecule in the DFT code, with a search for lower electronic states, 2 runs (3 to 19 atoms): 9 to 50 s each on 8 vCPUs (AMD EPYC, Intel Xeon).", "optB88-vdW single point of a molecule in the DFT code, with a search for lower electronic states, 2 runs (3 to 19 atoms): 16 to 45 s each on 8 vCPUs (AMD EPYC, Intel Xeon).", "HSE06-D3(BJ) single point of a molecule in the DFT code, with a search for lower electronic states (3 atoms): 10 s on 8 vCPUs (AMD EPYC).", "ωB97M-V single point of a molecule in the DFT code, with a search for lower electronic states (3 atoms): 44 s on 8 vCPUs (AMD EPYC).", "HSE06-D3(BJ) single point of a molecule in the DFT code, with a search for lower electronic states (19 atoms): 68 s on 16 vCPUs (Intel Xeon).", "ωB97M-V single point of a molecule in the DFT code, with a search for lower electronic states (19 atoms): 61 s on 16 vCPUs (AMD EPYC).", "ωB97M-V single point, with a search for lower electronic states, 2 runs (185 to 188 atoms): 4,336 to 6,955 s each on 16 vCPUs (Intel Xeon).", "r²SCAN+rVV10 force constants by finite differences in the DFT code, 5 runs (169 to 188 atoms): 222 to 1,471 s each on 16 vCPUs (AMD EPYC, Intel Xeon).", "r²SCAN+rVV10 force constants by finite differences in the DFT code, 2 runs (3 to 19 atoms): 57 to 618 s each on 8 vCPUs (AMD EPYC)."]}